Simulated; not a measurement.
{"formula": "BaSiO3", "space_group": "P2_12_12_1", "property": "thermal expansion", "method": {"name": "the quasi-harmonic approximation to first order (Grüneisen's relation), by finite displacements in r²SCAN", "program": "The DFT code for the forces and stresses, with our own scripts for the phonons and their sums", "known_error": "In our test of r²SCAN on 31 insulators without moments, mostly simple and all bonded in three dimensions, the mean coefficient near 300 K was typically 9% from the measured one, and nine in ten were within 20%, while the seven whose axes were compared, all uniaxial, were typically 1 × 10⁻⁶/K off along an axis and 4 at worst, which a crystal that expands more may exceed."}, "notes": ["The phonons are frozen waves at 9 special wavevectors, in supercells of up to 80 atoms, with the crystal pulled and pushed by up to 0.8%.", "The modes and the stiffness are kept as at 0 K, so above 300 K a real crystal's coefficient usually rises further than these do.", "The full quasi-harmonic approximation, which lets the crystal soften as it swells, tends to overshoot in insulators. Here the full approximation takes each frequency as a straight line in the strain. In our test on seven cubic crystals, a fifth to a third of its rise over the first-order value came from that simplification.", "The listed modes are at the volume of 0 K, and their Grüneisen parameters are for pressure from all sides. A single mode's is less sure than a group's, above all at a low frequency.", "Left out are defects, melting and other changes of phase, and any anharmonicity beyond the modes' shift with strain.", "A mean coefficient is over the directions, and at one temperature unless a range is named. The bulk moduli are Reuss's bound. Those at 0 and 300 K are the static lattice's at those temperatures' volumes, so they have only the softening that comes from swelling. The modes are grouped by frequency, and their Grüneisen parameters are weighted by heat capacity. Those, the thermal pressures and any compliances are at the volume of 0 K with zero-point motion, and the mean coefficient is the thermal pressure over three times the modulus there.", "Wavevectors q are in the reciprocal axes of the conventional cell.", "The remaining notes are on the crystal's structure and ground state.", "A real form can lie above another if it is made at high pressure or temperature. DFT can also misrank two forms, as r²SCAN puts rutile above anatase, and hcp Co above bcc.", "The gap in r²SCAN is typically 20 to 30% too narrow, by our tests."], "caution": "Some of these results are doubtful; see the notes after them.", "structure": {"cell": {"a": 4.589, "b": 5.618, "c": 12.475}, "sites": [["Ba", "4a", 0.229, 0.1867, 0.1426], ["Si", "4a", 0.1759, 0.8004, 0.9266], ["O", "4a", 0.1771, 0.2794, 0.5434], ["O", "4a", 0.2408, 0.0762, 0.904], ["O", "4a", 0.2436, 0.6141, 0.8329]], "relaxed_in": "r²SCAN", "starting_structure": "a calculated one from the Materials Project"}, "values": {"mean_linear_expansion_at_300_K_1e-6_per_K": 11.7, "expansion_by_axis_at_300_K_1e-6_per_K": {"a": 13.4, "b": 18.2, "c": 3.7}, "thermal_pressure_by_axis_at_300_K_MPa_per_K": {"a": 2.7, "b": 2.7, "c": 1.4}, "compliances_at_0_K_per_TPa": {"S11": 9.48, "S22": 12.4, "S33": 15.2, "S12": -3.38, "S13": -2.11, "S23": -4.47}, "mean_linear_expansion_by_temperature_1e-6_per_K": {"100 K": 8.0, "200 K": 10.7, "300 K": 11.7, "400 K": 12.3, "500 K": 12.6, "700 K": 13.0, "1000 K": null, "1300 K": null}, "mean_linear_expansion_from_300_to_1000_K_1e-6_per_K": null, "fully_quasi_harmonic_expansion_at_300_K_1e-6_per_K": 12.7, "mean_gruneisen_parameter_at_300_K": 1.12, "mean_frequency_by_third_of_the_modes_cm-1": {"lowest": 96, "middle": 326, "highest": 818}, "gruneisen_parameter_by_third_of_the_modes": {"lowest": 1.6, "middle": 0.9, "highest": 0.3}, "part_of_mean_expansion_by_third_of_the_modes_1e-6_per_K": {"lowest": 7.5, "middle": 3.8, "highest": 0.5}, "thermal_pressure_at_300_K_MPa_per_K": 2.0, "zero_point_swelling_percent_of_volume": 0.66, "volume_at_300_K_Å3_per_atom": 16.31, "density_at_300_K_g_per_cm3": 4.35, "static_bulk_modulus_GPa": 60, "bulk_modulus_at_0_K_GPa": 58, "bulk_modulus_at_300_K_GPa": 56, "heat_capacity_at_constant_pressure_at_300_K_J_per_K_mol_atoms": 17.9, "specific_heat_at_300_K_J_per_g_K": 0.421, "calculated_wavevectors": [{"at": "q = (0, 0, 1/2)", "percent_of_zone": 6.2, "modes_as_cm-1_and_gruneisen_parameter": [[28, -0.3], [28, -0.3], [33, -0.2], [33, -0.2], [47, -0.1], [47, -0.1], [74, 2.0], [74, 2.0], [78, 1.2], [78, 1.2], [84, 1.6], [84, 1.6], [115, 3.9], [115, 3.9], [125, 2.1], [125, 2.1], [136, 0.6], [136, 0.6], [159, 1.0], [159, 1.0], [179, 2.46], [179, 2.46], [190, 1.71], [190, 1.71], [245, 1.09], [245, 1.09], [255, 0.88], [255, 0.88], [302, 1.05], [302, 1.05], [356, 0.47], [356, 0.47], [394, 0.6], [394, 0.6], [406, 0.31], [406, 0.31], [421, 0.49], [421, 0.49], [492, 0.27], [492, 0.27], [518, 0.27], [518, 0.27], [534, 0.05], [534, 0.05], [594, 0.47], [594, 0.47], [742, 0.43], [742, 0.43], [890, 0.13], [890, 0.13], [902, 0.3], [902, 0.3], [963, 0.35], [963, 0.35], [990, 0.36], [990, 0.36], [1004, 0.34], [1004, 0.34], [1044, 0.17], [1044, 0.17]]}, {"at": "q = (0, 1/4, 1/2)", "percent_of_zone": 12.5, "modes_as_cm-1_and_gruneisen_parameter": [[33, -0.7], [33, -0.7], [53, 1.9], [53, 1.9], [68, 1.6], [68, 1.6], [76, 1.6], [76, 1.6], [81, 1.7], [81, 1.7], [89, 1.4], [89, 1.4], [106, 1.9], [106, 1.9], [116, 3.0], [116, 3.0], [132, 0.7], [132, 0.7], [162, 1.6], [162, 1.6], [177, 2.47], [177, 2.47], [202, 1.65], [202, 1.65], [249, 1.22], [249, 1.22], [258, 0.9], [258, 0.9], [297, 1.1], [297, 1.1], [359, 0.46], [359, 0.46], [392, 0.62], [392, 0.62], [402, 0.32], [402, 0.32], [408, 0.39], [408, 0.39], [490, 0.24], [490, 0.24], [525, 0.26], [525, 0.26], [533, 0.11], [533, 0.11], [593, 0.47], [593, 0.47], [735, 0.42], [735, 0.42], [889, 0.3], [889, 0.3], [890, 0.17], [890, 0.17], [964, 0.31], [964, 0.31], [982, 0.1], [982, 0.1], [1017, 0.4], [1017, 0.4], [1060, 0.35], [1060, 0.35]]}, {"at": "q = (0, 1/2, 1/2)", "percent_of_zone": 6.2, "modes_as_cm-1_and_gruneisen_parameter": [[52, 1.1], [52, 1.1], [55, 2.0], [55, 2.0], [71, 2.4], [71, 2.4], [76, 2.2], [76, 2.2], [84, 1.4], [84, 1.4], [103, 0.7], [103, 0.7], [109, 1.9], [109, 1.9], [116, 2.1], [116, 2.1], [136, 1.4], [136, 1.4], [151, 1.7], [151, 1.7], [175, 2.4], [175, 2.4], [203, 1.88], [203, 1.88], [255, 1.31], [255, 1.31], [258, 0.91], [258, 0.91], [292, 1.15], [292, 1.15], [360, 0.44], [360, 0.44], [391, 0.65], [391, 0.65], [401, 0.3], [401, 0.3], [402, 0.34], [402, 0.34], [490, 0.23], [490, 0.23], [526, 0.26], [526, 0.26], [531, 0.12], [531, 0.12], [593, 0.46], [593, 0.46], [732, 0.41], [732, 0.41], [881, 0.34], [881, 0.34], [890, 0.13], [890, 0.13], [965, 0.3], [965, 0.3], [977, 0.03], [977, 0.03], [1029, 0.42], [1029, 0.42], [1064, 0.39], [1064, 0.39]]}, {"at": "q = (1/4, 0, 1/2)", "percent_of_zone": 12.5, "modes_as_cm-1_and_gruneisen_parameter": [[50, -0.5], [50, -0.5], [57, 1.5], [57, 1.5], [61, 2.2], [61, 2.2], [81, 1.4], [81, 1.4], [93, 1.7], [93, 1.7], [99, 1.9], [99, 1.9], [106, 1.7], [106, 1.7], [128, 1.4], [128, 1.4], [139, 1.6], [139, 1.6], [149, 2.2], [149, 2.2], [175, 2.01], [175, 2.01], [182, 1.77], [182, 1.77], [242, 0.93], [242, 0.93], [282, 0.79], [282, 0.79], [311, 0.9], [311, 0.9], [340, 0.54], [340, 0.54], [396, 0.5], [396, 0.5], [417, 0.53], [417, 0.53], [438, 0.32], [438, 0.32], [479, 0.26], [479, 0.26], [494, 0.14], [494, 0.14], [507, 0.24], [507, 0.24], [647, 0.46], [647, 0.46], [733, 0.43], [733, 0.43], [905, 0.32], [905, 0.32], [926, 0.21], [926, 0.21], [966, 0.25], [966, 0.25], [980, 0.21], [980, 0.21], [1002, 0.37], [1002, 0.37], [1014, 0.32], [1014, 0.32]]}, {"at": "q = (1/4, 1/4, 1/2)", "percent_of_zone": 25.0, "modes_as_cm-1_and_gruneisen_parameter": [[49, 1.3], [49, 1.3], [58, 1.4], [58, 1.4], [68, 1.1], [68, 1.1], [81, 1.6], [81, 1.6], [89, 1.7], [89, 1.7], [97, 1.9], [97, 1.9], [113, 1.8], [113, 1.8], [124, 1.3], [124, 1.3], [141, 1.9], [141, 1.9], [151, 1.8], [151, 1.8], [169, 2.3], [169, 2.3], [194, 1.72], [194, 1.72], [244, 1.05], [244, 1.05], [277, 0.83], [277, 0.83], [311, 0.89], [311, 0.89], [343, 0.55], [343, 0.55], [392, 0.56], [392, 0.56], [412, 0.44], [412, 0.44], [438, 0.3], [438, 0.3], [473, 0.23], [473, 0.23], [493, 0.13], [493, 0.13], [515, 0.3], [515, 0.3], [641, 0.46], [641, 0.46], [730, 0.43], [730, 0.43], [902, 0.32], [902, 0.32], [915, 0.21], [915, 0.21], [964, 0.24], [964, 0.24], [974, 0.09], [974, 0.09], [1011, 0.41], [1011, 0.41], [1031, 0.37], [1031, 0.37]]}, {"at": "q = (1/4, 1/2, 1/2)", "percent_of_zone": 12.5, "modes_as_cm-1_and_gruneisen_parameter": [[51, 0.7], [51, 0.7], [59, 2.4], [59, 2.4], [73, 1.4], [73, 1.4], [87, 1.6], [87, 1.6], [91, 1.7], [91, 1.7], [103, 0.6], [103, 0.6], [107, 1.4], [107, 1.4], [120, 1.6], [120, 1.6], [137, 2.3], [137, 2.3], [148, 1.9], [148, 1.9], [182, 2.05], [182, 2.05], [189, 2.04], [189, 2.04], [252, 1.09], [252, 1.09], [272, 0.92], [272, 0.92], [313, 0.91], [313, 0.91], [343, 0.54], [343, 0.54], [386, 0.59], [386, 0.59], [408, 0.34], [408, 0.34], [440, 0.32], [440, 0.32], [472, 0.24], [472, 0.24], [492, 0.12], [492, 0.12], [518, 0.33], [518, 0.33], [637, 0.46], [637, 0.46], [728, 0.43], [728, 0.43], [899, 0.34], [899, 0.34], [909, 0.18], [909, 0.18], [965, 0.26], [965, 0.26], [970, 0.03], [970, 0.03], [1019, 0.42], [1019, 0.42], [1041, 0.4], [1041, 0.4]]}, {"at": "q = (1/2, 0, 1/2)", "percent_of_zone": 6.2, "modes_as_cm-1_and_gruneisen_parameter": [[55, 0.3], [55, 0.3], [55, 1.3], [55, 1.3], [79, 2.3], [79, 2.3], [89, 1.7], [89, 1.7], [103, 2.2], [103, 2.2], [108, 2.2], [108, 2.2], [119, 1.4], [119, 1.4], [122, 2.0], [122, 2.0], [131, 1.3], [131, 1.3], [133, 2.2], [133, 2.2], [178, 1.94], [178, 1.94], [187, 1.79], [187, 1.79], [284, 0.65], [284, 0.65], [286, 0.58], [286, 0.58], [311, 0.72], [311, 0.72], [319, 0.76], [319, 0.76], [424, 0.42], [424, 0.42], [425, 0.32], [425, 0.32], [443, 0.28], [443, 0.28], [446, 0.33], [446, 0.33], [477, 0.28], [477, 0.28], [478, 0.29], [478, 0.29], [701, 0.45], [701, 0.45], [703, 0.44], [703, 0.44], [925, 0.36], [925, 0.36], [934, 0.35], [934, 0.35], [962, 0.09], [962, 0.09], [964, 0.09], [964, 0.09], [1004, 0.39], [1004, 0.39], [1005, 0.4], [1005, 0.4]]}, {"at": "q = (1/2, 1/4, 1/2)", "percent_of_zone": 12.5, "modes_as_cm-1_and_gruneisen_parameter": [[54, 2.0], [54, 2.0], [54, 1.5], [54, 1.5], [81, 1.5], [81, 1.5], [84, 1.5], [84, 1.5], [102, 2.1], [102, 2.1], [104, 2.3], [104, 2.3], [112, 1.1], [112, 1.1], [121, 1.0], [121, 1.0], [140, 2.0], [140, 2.0], [142, 2.2], [142, 2.2], [180, 2.03], [180, 2.03], [187, 1.89], [187, 1.89], [274, 0.78], [274, 0.78], [276, 0.71], [276, 0.71], [324, 0.7], [324, 0.7], [330, 0.74], [330, 0.74], [420, 0.42], [420, 0.42], [421, 0.33], [421, 0.33], [438, 0.2], [438, 0.2], [439, 0.25], [439, 0.25], [484, 0.34], [484, 0.34], [485, 0.34], [485, 0.34], [699, 0.45], [699, 0.45], [700, 0.44], [700, 0.44], [924, 0.35], [924, 0.35], [929, 0.34], [929, 0.34], [961, 0.09], [961, 0.09], [961, 0.09], [961, 0.09], [1010, 0.4], [1010, 0.4], [1010, 0.4], [1010, 0.4]]}, {"at": "q = (1/2, 1/2, 1/2)", "percent_of_zone": 6.2, "modes_as_cm-1_and_gruneisen_parameter": [[53, 1.5], [53, 1.5], [53, 1.5], [53, 1.5], [86, 1.1], [86, 1.1], [86, 1.1], [86, 1.1], [100, 1.9], [100, 1.9], [100, 1.9], [100, 1.9], [112, 1.3], [112, 1.3], [112, 1.3], [112, 1.3], [152, 2.0], [152, 2.0], [152, 2.0], [152, 2.0], [179, 2.17], [179, 2.17], [179, 2.17], [179, 2.17], [271, 0.86], [271, 0.86], [271, 0.86], [271, 0.86], [335, 0.74], [335, 0.74], [335, 0.74], [335, 0.74], [416, 0.36], [416, 0.36], [416, 0.36], [416, 0.36], [435, 0.18], [435, 0.18], [435, 0.18], [435, 0.18], [489, 0.37], [489, 0.37], [489, 0.37], [489, 0.37], [697, 0.45], [697, 0.45], [697, 0.45], [697, 0.45], [924, 0.33], [924, 0.33], [924, 0.33], [924, 0.33], [959, 0.09], [959, 0.09], [959, 0.09], [959, 0.09], [1015, 0.41], [1015, 0.41], [1015, 0.41], [1015, 0.41]]}]}, "measured": ["Measured: density 4.399 g/cm³ (orthorhombic, 298 K).", "Measured: heat capacity 90 J/(mol K) (298 K).", "Measured: heat capacity 90 J/(mol K) (298 K, National Bureau of Standards tables value).", "Measured: heat capacity 90 J/(mol K), or 18 J/(K·mol of atoms) (298 K, National Bureau of Standards tables value)."], "ground_state": {"method": "r²SCAN", "program": "dft", "energy_above_hull_meV_per_atom": 15, "magnetic_order": "none"}, "notes_on_the_results": {"notes": ["As a check, a set that samples the zone more coarsely (one special wavevector, in a supercell of 80 atoms) gives a mean coefficient of 11.9 × 10⁻⁶/K and a mean Grüneisen parameter of 1.14, both at 300 K. Along an axis the two sets' coefficients differ by up to 0.3 × 10⁻⁶/K. Both sets were chosen by the learned potentials PET-OMAD and PET-OMat, which give 19.1 and 11.8 × 10⁻⁶/K for the mean coefficient at 300 K, on structures that the potentials relaxed and DFT didn't.", "By 1000 K its length along an axis has changed by over 1.7%, beyond which this first-order theory isn't trusted. At face value, and if the crystal stays solid, its mean coefficients in 10⁻⁶/K are 13.2 at 1000 K, 13.3 at 1300 K and an average of 12.8 from 300 to 1000 K, none of which is counted as a result.", "In the coarser set of wavevectors, the Grüneisen parameters of the groups of modes differ by up to 0.02, and their mean frequencies by up to 1%.", "Modes with a negative Grüneisen parameter cancel under 1% of what the rest adds to the mean coefficient. In the coarser set that share is 0%.", "In DFT the crystal has no imaginary mode at the wavevectors that were calculated for these numbers, near the volume that zero-point motion gives it. It is stable throughout the zone in the learned potentials PET-OMAD and PET-OMat, on structures that the potentials relaxed and DFT didn't. But in the learned potential PET-MAD, which relaxes the structure in place of DFT, the crystal has an imaginary mode of 25i cm⁻¹ at rest or under a slight strain. None of the distortions that DFT tried, which a separate search in learned potentials chose and which were frozen in with nothing relaxed, lowers its energy by as much as 0.3 meV per atom. If it has a very soft mode after all, so few wavevectors miss what that adds.", "A separate calculation of its harmonic spectrum, by frozen waves, found no imaginary mode at its own wavevectors.", "The remaining notes are on the crystal's structure and ground state.", "The crystal lies 15 meV per atom above another structure of this formula, one from the Materials Project in space group C2/c."]}, "run_times": {"this_property": ["The learned potential PET-OMAD, relaxation, and quasi-harmonic phonons in supercells (20-atom unit cell): 5.7 min on 4 vCPUs (AMD EPYC).", "The learned potential PET-MAD, relaxation, and quasi-harmonic phonons in supercells (20-atom unit cell): 6.9 min on 4 vCPUs (AMD EPYC).", "The learned potential PET-OMat, relaxation, and quasi-harmonic phonons in supercells (20-atom unit cell): 4.9 min on 4 vCPUs (AMD EPYC).", "The learned potential PET-MAD, search for soft phonons and shears in small supercells, with nothing relaxed (20-atom unit cell, 8 irreducible q-points): 47 s on 4 vCPUs (AMD EPYC).", "The learned potential PET-OMat, search for soft phonons and shears in small supercells, with nothing relaxed (20-atom unit cell, 8 irreducible q-points): 32 s on 4 vCPUs (AMD EPYC).", "r²SCAN single point, 1084 runs: from 9 s (20 atoms, 120 k-points) to 56 s (80 atoms, 12 k-points) on 16 vCPUs, summing to 6.6 h.", "r²SCAN single point, 47 runs (20 atoms): from 17 s (72 k-points) to 30 s (120 k-points) on 4 vCPUs (AMD EPYC), summing to 18 min.", "Together these used 108 vCPU-hours."]}}